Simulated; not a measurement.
{"formula": "CaWO4", "space_group": "I4_1/a", "property": "a first look at the mean thermal expansion and, from orthorhombic up, each axis's", "method": {"name": "quasi-harmonic phonons in a learned potential, starting from the crystal as relaxed in r²SCAN", "program": "the learned potential PET-OMAD", "settings": {"potential": "PET-OMAD"}, "run_in": "PET-OMAD", "by_quantity": ["bulk modulus: PET-OMAD, Reuss's bound at 300 K, on a structure that the potential relaxed and DFT didn't", "Grüneisen parameter: PET-OMAD, quasi-harmonic to first order, on a structure that the potential relaxed and DFT didn't, at 300 K", "heat capacity: PET-OMAD, quasi-harmonic to first order, at constant pressure, on a structure that the potential relaxed and DFT didn't, at 300 K", "linear thermal expansion: PET-OMAD, quasi-harmonic to first order, on a structure that the potential relaxed and DFT didn't, at 300 K; a mean over directions", "mean linear thermal expansion: PET-OMAD, quasi-harmonic to first order, on a structure that the potential relaxed and DFT didn't; a mean over directions"], "in_general": "The potential, not DFT, relaxes the crystal, whose phonons are calculated with it pulled and pushed. Grüneisen's relation gives the expansion, at the volume of 0 K. A potential's phonons can change erratically with strain. Which axis expands most is often wrong. The potential gives the forces and stresses. Our own scripts relax the crystal and take its compliance and force constants by finite differences, phonopy interpolates those, and the scripts sum over the modes.", "caveats": ["In our test PET-OMAD ranked the axes rightly for only 11 of 22 crystals. It leaves out electrons, spins, defects, melting and other changes of phase, and any anharmonicity beyond the modes' shift with strain.", "This first-order formula was chosen here over the full quasi-harmonic one because it matched measured expansions better, and this crystal may have been among those compared."]}, "caution": "Some of these results are doubtful; see the notes after them.", "structure": {"origin_choice": 2, "cell": {"a": 5.241, "c": 11.345}, "sites": [["Ca", "4a", 0, 0.25, 0.125], ["W", "4b", 0, 0.25, 0.625], ["O", "16f", 0.1539, 0.0086, 0.7109]], "relaxed_in": "r²SCAN", "starting_structure": "a measured one from the Crystallography Open Database"}, "values": {"mean_linear_thermal_expansion_at_300_K_by_a_learned_potential_in_10⁻⁶/K": 11.5, "mean_linear_thermal_expansion_from_300_to_1000_K_by_a_learned_potential_in_10⁻⁶/K": 12.8, "mean_Grüneisen_parameter_at_300_K_by_a_learned_potential": 1.12, "thermal_pressure_coefficient_at_300_K_by_a_learned_potential_in_MPa/K": 2.74, "Reuss_bulk_modulus_at_300_K_by_a_learned_potential_in_GPa": "78.2 (and 81.0 at 0 K without vibrations)", "heat_capacity_at_constant_pressure_at_300_K_by_a_learned_potential_in_J/(K·mol_of_atoms)": 19.3, "thermal_expansion_along_a_at_300_K_by_a_learned_potential_in_10⁻⁶/K": 9.4, "thermal_expansion_along_b_at_300_K_by_a_learned_potential_in_10⁻⁶/K": 9.4, "thermal_expansion_along_c_at_300_K_by_a_learned_potential_in_10⁻⁶/K": 15.8}, "notes_on_the_results": {"notes": ["Thermal expansion, quasi-harmonic to first order, in the learned potential PET-OMAD, which learned PBEsol. The potential itself relaxed the crystal, to 12.80 Å³ per atom, and every value here is for that structure, which DFT didn't relax. The phonons are on a dense mesh, with the crystal pulled and pushed a little. The axes are those of its cell in I4_1/a, with a = 5.22 and c = 11.26 Å. The values along them are very unsure: the length of our pulls alone can part two equivalent directions by 10 × 10⁻⁶/K, as it did when hcp Zr was treated as orthorhombic. In our test PET-OMAD ranked the axes rightly for only 11 of 22 crystals. It leaves out electrons, spins, defects, melting and other changes of phase, and any anharmonicity beyond the modes' shift with strain.", "At 300 K the mean linear coefficient is 11.5 × 10⁻⁶/K: 9.4 across c and 15.8 along c. The mean coefficient is 5.7 at 100 K, 9.9 at 200 K, 12.2 at 400 K, 12.6 at 500 K, 13.0 at 700 K and 13.2 at 1000 K, and averages 12.8 from 300 to 1000 K. The modes and the stiffness are kept as at 0 K, so a real crystal's coefficient usually rises further when hot.", "At 300 K the coefficient is the mean Grüneisen parameter, 1.12, times the heat capacity, 2.45 J/(K cm³), over three times the bulk modulus, 79.4 GPa by Reuss's bound, all at the volume that zero-point motion gives at 0 K. The first two multiply to the thermal pressure coefficient, by which the pressure rises at fixed volume: 2.74 MPa/K.", "The lowest third of the modes, at 123 cm⁻¹ on average and with 41% of their kinetic energy on W, have a Grüneisen parameter of 0.97, and add 4.2 × 10⁻⁶/K to the mean coefficient. For the middle third (275 cm⁻¹, 74% on O) those are 1.52 and 5.9, and for the highest (678 cm⁻¹, 93% on O) 0.67 and 1.4.", "If the cell were held, the thermal pressure would grow by 2.67 across c and 2.85 along c, in MPa/K. The compliances that turn that into strain, at the volume of 0 K, are S₁₁ + S₁₂ = 5.84, S₁₃ = −2.18 and S₃₃ = 9.65 per TPa.", "Zero-point motion changes the static crystal's volume by +0.78%, and warming to 300 K by a further +0.64%. That takes the bulk modulus from the static crystal's 81.0 GPa to 78.2. The heat capacity at 300 K is 19.1 J/(K·mol of atoms) at constant volume, and 19.3 at constant pressure."], "on_the_method": {"caveats": ["The phonons are on a dense mesh, with the crystal pulled and pushed a little. The axes are those of its cell in I4_1/a, with a = 5.22 and c = 11.26 Å. The values along them are very unsure: the length of our pulls alone can part two equivalent directions by 10 × 10⁻⁶/K, as it did when hcp Zr was treated as orthorhombic."]}}, "run_times": {"this_calculation": ["The learned potential PET-OMAD, relaxation (12 atoms): 10 s on 4 vCPUs (AMD EPYC).", "The learned potential PET-OMAD, relaxation, and quasi-harmonic phonons in supercells (12-atom unit cell): 89 s on 4 vCPUs (AMD EPYC).", "Together these used 6.6 vCPU-minutes."]}}